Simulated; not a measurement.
{"formula": "Tl3Y2USe6", "space_group": "C2/m", "property": "refractive index and optical absorption", "method": {"name": "r²SCAN+rVV10 by independent particles, moved to HSE06's gap, without excitons, local fields, phonons or spin–orbit coupling", "program": "dft", "known_error": "We have no test on magnets, and in our tests on 54 other crystals with direct gaps over 1.2 eV, it missed the refractive index measured below the gap by 3% on average."}, "notes": ["Spin–orbit coupling, which is left out, splits a partly filled f shell, and may change the gap and this spectrum markedly.", "The onsets share the error of HSE06's gap. We have no test on such magnets, and in our tests on four magnetic dioxides of actinides HSE06 missed the measured gap by 0.3 eV on average.", "The remaining notes are on the crystal's structure and ground state.", "A partly filled 5f shell has several states in r²SCAN, and a calculation can end in one that is up to 0.1 eV per atom above the lowest, with another gap and another ranking of the magnetic orders.", "The ground state's moments on uranium are the spins alone, without the orbital moments that spin–orbit coupling brings. The real moments on uranium, and their order, may be quite different, or they may vanish.", "r²SCAN puts the filled 5f levels of uranium too high and the empty ones too low, so the real gap may be much wider than r²SCAN's.", "r²SCAN+rVV10 can choose the wrong magnetic order, or give one to a crystal that really has none."], "caution": "Some of these results are doubtful; see the notes after them.", "values": {"refractive_index_at_long_wavelengths": 2.74, "electronic_permittivity": 7.51, "refractive_index_at_589_nm": 2.64, "refractive_index_at_589_nm_by_polarisation": {"at 25° from b": 2.46, "at 25° from a": 2.49, "perpendicular to the ab plane": 2.95}, "birefringence_at_long_wavelengths": 0.034, "birefringence_at_589_nm": 0.488, "abbe_number": null, "onset_of_direct_absorption_at_1_per_μm_eV": 1.61, "onset_above_band_gap_eV": 0.01, "onset_of_direct_absorption_at_10_per_μm_eV": 1.74, "direct_absorption_at_589_nm_per_μm": 8.4, "efficiency_of_an_ideal_solar_cell_0.5_μm_thick_by_direct_absorption_percent": 29.5}, "structure": {"cell": {"a": 7.237, "b": 12.53, "c": 8.078, "beta": 107.37}, "sites": [["Tl", "2a", 0, 0, 0], ["Tl", "4g", 0, 0.3348, 0], ["Y", "4h", 0, 0.1668, 0.5], ["U", "2d", 0, 0.5, 0.5], ["Se", "4i", 0.229, 0, 0.707], ["Se", "8j", 0.2395, 0.33, 0.7085]], "relaxed_in": "r²SCAN+rVV10", "starting_structure": "a calculated one from the Alexandria database"}, "ground_state": {"method": "r²SCAN+rVV10", "program": "dft", "energy_above_hull_meV_per_atom": 8, "magnetic_order": "antiferromagnetic", "kind_of_order_is_decided_in_this_method": false}, "notes_on_the_results": {"notes": ["Every transition is moved up by 0.84 eV, which makes the least direct gap 1.61 eV, as in HSE06. That is also its band gap, to within 0.02 eV.", "The transition across r²SCAN+rVV10's least direct gap is weak: its Kane energy 2|p|²/m is 0.09 eV, as a mean over polarisations. The first transition at that point whose mean Kane energy is 1 eV or more lies 2.56 eV higher.", "Some polarisation reaches 1 per μm at 1.61 eV, and at 1.73 eV all of them do, a spread of 0.12 eV. The first polarisation lies at 40° from b and the last perpendicular to the ab plane, 88° apart.", "Up to 9 eV, the mean ε₂, smoothed by 0.1 eV, has peaks of 3.8 at 1.8 eV and 14 at 5.1 eV.", "Light of 589 nm lies above the direct gap, so the index there is the real part of a complex one, which we haven't tested and which can change fast with the wavelength. The mean index doesn't rise from 656 nm to 486, where it is 2.79 and 2.65, so it has no Abbe number.", "Sunlight (AM1.5G) offers 25.3 mA/cm² above the band gap of 1.60 eV, of which a film 500 nm thick on a mirror, with no reflection at its front, absorbs 24.5. With only the radiative loss of a perfect absorber with that gap, a film's efficiency would be 29.5%. That is as uncertain as the absorption near the edge.", "The shift exceeds the gap that it corrects, so the strength of the absorption near the edge is uncertain. Where that absorption is strong, the index is uncertain too, even at long wavelengths. In a magnet one shift for all transitions is crude, and those within an ion's own shell, which colour many such crystals, are missing. With Tl and uranium, spin–orbit coupling could lower the edge by anything from almost nothing to about 1.2 eV, and no value from this spectrum is corrected for that. If p, d or f levels of Tl and uranium form a band edge, spin–orbit coupling mixes them, which can brighten a weak or forbidden transition, though not one that parity forbids, and can shrink the spread between polarisations. r²SCAN+rVV10 misplaces the f levels of uranium, so the transitions from or to them are unreliable.", "The remaining notes are on the crystal's structure and ground state.", "The magnetic order is undecided, since the lowest states are too close to rank with confidence.", "The gap depends on the order: in r²SCAN+rVV10 and on the same k-points, another state, with a net moment of 3.0 μB per formula unit, has a gap that is 0.10 eV narrower.", "The ground state's band edges weren't searched for again with spin–orbit coupling, so its gap with that may be too wide."]}, "run_times": {"this_property": ["HSE06 single point with band energies, 2 runs (24 atoms, 12 k-points, bands at 9 k-points, spin-polarised): 35 to 51 min each on 32 vCPUs (Intel Xeon).", "PBEsol+U single point, 2 runs (24 atoms, 4 k-points, spin-polarised): 41 s to 16 min each on 4 vCPUs (Intel Xeon).", "PBEsol+U search for the lowest filling of the orbitals (24 atoms, 4 k-points, spin-polarised, light settings): 10 min on 4 vCPUs (Intel Xeon).", "r²SCAN+rVV10 single point with independent-particle optics (24 atoms, 72 k-points, 167 empty bands, k·p interpolation between the k-points, spin-polarised): 2.6 h on 16 vCPUs (Intel Xeon).", "r²SCAN+rVV10 single point with independent-particle optics (24 atoms, 72 k-points, 1 k-point for the optics, 82 empty bands, spin-polarised): 50 min on 32 vCPUs (Intel Xeon).", "r²SCAN+rVV10 single point with independent-particle optics, with its SCF unconverged (24 atoms, 72 k-points, 1 k-point for the optics, 82 empty bands, spin-polarised): 12 min on 16 vCPUs (Intel Xeon).", "Together these used 119 vCPU-hours."]}}